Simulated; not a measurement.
{"formula": "CaMo2O4", "space_group": "Fd-3m", "property": "electric field gradients and quadrupole couplings", "method": {"name": "r²SCAN+U (U = 2.7 eV on Mo)", "program": "dft", "known_error": "In our tests on 74 crystals, none a known magnet or with a U, 83 quadrupole couplings lay typically 10% from the measured ones, but small ones can be far off, and in four salts with nearly degenerate d orbitals Fe's Mössbauer splittings were mostly 1.6 to 3 times too large."}, "notes": ["The gradients are for atoms at rest. Vzz is the tensor's principal value of largest size. A coupling is the size of eQVzz/h, for the isotope's tabulated quadrupole moment Q (Stone, IAEA, INDC(NDS)-0833, 2021).", "The gradients are those of the magnetic state, whose order, uneven filling of the orbitals or slight distortion can give a site a gradient or an asymmetry that the structure's symmetry forbids. Where it makes a site's atoms differ, the largest is given. An NQR line leaves out the hyperfine field of that order, which would split it.", "The remaining notes are on the crystal's structure and ground state.", "The gap in r²SCAN+U may be too narrow, but a U on Mo or W can also open a gap in a crystal that is really a metal.", "r²SCAN+U can choose the wrong magnetic order, or give one to a crystal that really has none."], "caution": "The crystal's structure or ground state is in some doubt; see the notes after the results.", "structure": {"origin_choice": 2, "cell": {"a": 9.142}, "sites": [["Ca", "8a", 0.125, 0.125, 0.125], ["Mo", "16d", 0.5, 0.5, 0.5], ["O", "32e", 0.2656, 0.2656, 0.2656]], "relaxed_in": "r²SCAN+U (U = 2.7 eV on Mo)", "starting_structure": "a calculated one from the Materials Project"}, "values": {"sites": {"Ca": {"Vzz_1e21_V_per_m2": -1.48, "asymmetry": 0.53, "isotope": "43Ca", "quadrupole_coupling_size_MHz": 1.46, "highest_NQR_line_MHz": 0.305}, "Mo": {"Vzz_1e21_V_per_m2": -3.97, "asymmetry": 0.3, "isotope": "95Mo", "quadrupole_coupling_size_MHz": 2.11, "highest_NQR_line_MHz": 0.623}, "O": {"Vzz_1e21_V_per_m2": -2.77, "asymmetry": 0.07, "Vzz_axis": "along ⟨111⟩ (towards a neighbouring Ca)", "isotope": "17O", "quadrupole_coupling_size_MHz": 1.72, "highest_NQR_line_MHz": 0.515}}}, "ground_state": {"method": "r²SCAN+U", "program": "dft", "energy_above_hull_meV_per_atom": 34, "magnetic_order": "antiferromagnetic"}, "notes_on_the_results": {"notes": ["By Löwdin's projections, O's p orbital along the axis of Vzz holds 1.72 electrons, and the two across it 1.67 each on average. These counts move charge from anions to cations, so they compare only between sites with like neighbours, and to about 0.03 electron. So small an imbalance says little about the gradient.", "The remaining notes are on the crystal's structure and ground state.", "The crystal lies 34 meV per atom above another structure of this formula, one from the Materials Project in space group Pnma.", "In its magnetic order, a distortion strains the crystal by up to 2.2% and shifts atoms by up to 0.06 Å, which is averaged out in the structure that is given.", "A U works against bonds between atoms of Mo or W, and favours moments in their place: in our tests with r²SCAN, it removed the pairs of MoO₂'s measured structure, and took the real La₂Mo₂O₇ from 9 to 67 meV per atom above the hull. Here such atoms have moments and lie near enough to bond, so those moments, the structure and any gap may be false, and the crystal may seem more stable than it is."]}, "run_times": {"this_property": ["r²SCAN+U single point with electric field gradients (28 atoms, 96 k-points, spin-polarised): 24 s on 16 vCPUs (AMD EPYC).", "r²SCAN+U single point (28 atoms, 96 k-points, spin-polarised): 30 s on 16 vCPUs (Intel Xeon).", "Together these used 14 vCPU-minutes."]}}